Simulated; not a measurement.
{"property": "hyperfine couplings of a paramagnetic defect, as ESR and ENDOR would see them", "host": "θ-Al₂O₃", "formula": "Al2O3", "defect": "F on a site of O next to Ga on a site of Al", "symbol": "F_O–Ga_Al", "charge": 0, "spin_S": "1/2", "lies_on": "site 1 of Al's 2 kinds (4 O at a mean 1.77 Å in the crystal) and site 1 of O's 3 kinds (3 Al at a mean 1.83 Å in the crystal)", "method": "Every coupling is calculated by DFT, and not measured, in the plane-wave PAW program VASP 6.6.1 (a patched build), with the tensors as in Szász, Hornos, Marsman and Gali (Phys. Rev. B 88, 075202). Each is under its method's name: the screened hybrid HSE06; DD-PBE0, an unscreened hybrid with a share of 1/ε∞ = 0.332 of exact exchange (with ε∞ from r²SCAN in our DFT code); the meta-GGA r²SCAN; or the GGA PBEsol. With less exact exchange a trapped carrier tends to spread further. The cell has 190 sites, on r²SCAN's lattice from our DFT code, with the Γ point alone, a cutoff of 405 eV and the PAW files Al_GW, F, Ga_d_GW and O. The starting structure and the spin came from an earlier search over sites, shapes and spins, in r²SCAN and HSE06 in our DFT code. HSE06 relaxed it at that spin, aiming at forces under 0.05 eV/Å. Each method was then made self-consistent at that one structure and spin, from HSE06's orbitals. The contact term includes VASP's perturbative term for the core's polarisation at F and O, which VASP finds with a GGA's potential in every method. It leaves out the frozen core's polarisation at Al and Ga. The calculation is scalar-relativistic, with no spin–orbit coupling, and so has no g shift and no orbital term. It has no vibrations either. Nuclear spins, moments and abundances are from EasySpin's table, after Stone (IAEA INDC(NDS)-0658 and 0650).", "lab_check": "For nuclei other than transition-metal guests' own, the method passed its check against 73 measured couplings of 45 centres: HSE06's median error in a coupling's size was 7%, with 65 within 30%. DD-PBE0's was 7%, r²SCAN's 10% and PBEsol's 19%. HSE06's median error in 16 measured quadrupole couplings' sizes was 8%, and 58 of 71 centres had the point group of their source's model. Signs weren't checked, and many of the measured values were read from abstracts or from others' tables. Another 8 measured centres have no finished calculation.", "known_error": "In tests in HSE06 on a few centres, the largest coupling of the atom with the most spin changed by up to 7% in a cell twice as large (5 centres, in SiC, AlN, Si₃N₄ and HfO₂), by up to 3% with a higher cutoff and finer grids (9 centres), and by under 1% when relaxed further (10). In the first two of those tests, weaker couplings changed by up to 11% and 6%. All of those were at the Γ point. For five more centres in smaller cells of InGaZnO₄, In₂O₃ and ZnO, three of them at a mean-value point, the higher cutoff and finer grids changed none by over 4%. In narrower gaps the spin reaches further, and the errors are larger: for Se⁺ in Si, in PBEsol, 512 sites on a mesh changed the nearest Si's coupling by about 20%, and a weaker one by over a factor of two. Each PAW file was tested on a few small radicals or free ions, against all-electron X2C in PySCF in the same functional, with the coupling's operator by our own code. Each isotope below has VASP's error in a for the worst test with s-like spin, and for the worst with pure p or d spin, whose a comes from polarisation alone, where there was such a test. Those errors are percentages of the all-electron HSE06 value, and a positive one lies on the side away from zero. With p or d spin, much of r²SCAN's and PBEsol's difference from HSE06 in a is this error in the core's treatment, so b and the atoms' spins compare the functionals more fairly. The field gradients weren't tested in that way. Quadrupole couplings of B, Zn, Ga, Ge and In may be somewhat off. Searching 61 defects again, with three times the random moves, found a lower state at 7 of their 183 stable charges (4%).", "definitions": "Couplings are for H = S·A·I, with the state's whole spin S, and include the sign of the isotope's magnetic moment. The isotropic part a is the contact term. The axial part b is half of the dipolar principal value of largest size, so an axial tensor has a + 2b along its axis and a − b across it. At g = 2, 28.0 MHz splits a line by 1 mT. Vzz is the electric field gradient's principal value of largest size, and η is |Vxx − Vyy|/|Vzz|. In the methods other than HSE06, b and Vzz are from the principal values whose axes lie nearest to HSE06's. An atom's spin is the net spin, in electrons, of all the space that is nearer to it than to any other atom, so a vacancy's is shared among its neighbours. The parts by angular momentum are those within its PAW sphere, which misses much of a diffuse orbital and can take in some of a neighbour's. Places are in Å from the defect's middle. They and the axes are in the Cartesian frame of the primitive cell below. A small v is a vacancy.", "notes": ["In the search this charge was never the lowest, at any Fermi level in the gap, so it would be seen only out of equilibrium, as after light or irradiation.", "The quadrupole coupling of Al may be somewhat too small, through its PAW file."], "structure_in_HSE06": {"in_words": "One F lies 0.34 Å from a 3-fold site of O, with 2 Al at 1.85 Å, 1 Ga at 2.21 Å and 1 O at 2.32 Å. One Ga lies on a 4-fold site of Al, with 3 O at 1.87 to 1.89 Å and 1 F at 2.21 Å. Those two atoms are 2.21 Å apart.", "atoms_as_element_x_y_z_spin": ["F -0.20 0.00 -1.09 0.12", "Ga 0.20 0.00 1.09 0.45", "Al 0.18 1.54 -2.04 0.00", "Al 0.18 -1.54 -2.04 0.00", "O 1.26 1.52 1.30 0.07", "O 1.26 -1.52 1.31 0.07", "O -1.15 0.00 2.42 0.09", "O 0.31 0.00 -3.35 0.00", "O -1.68 1.47 -2.54 0.00", "O -1.68 -1.47 -2.54 0.00"]}, "spin_on_all_atoms_by_element": {"HSE06": {"Al": 0.06, "F": 0.12, "Ga": 0.45, "O": 0.36}, "DD-PBE0": {"Al": 0.06, "F": 0.12, "Ga": 0.46, "O": 0.36}, "r²SCAN": {"Al": 0.06, "F": 0.12, "Ga": 0.45, "O": 0.37}, "PBEsol": {"Al": 0.09, "F": 0.11, "Ga": 0.4, "O": 0.4}}, "isotopes": {"⁶⁹Ga": {"I": "3/2", "γ/2π_MHz/T": 10.248, "Q_barn": 0.171, "natural_abundance_percent": 60.108, "tests_on_radicals": {"with s-like spin": {"all_electron_a_in_HSE06_MHz": 1783, "VASP's_error_percent": {"HSE06": -1, "r²SCAN": -3, "PBEsol": 0}}, "with pure p spin": {"all_electron_a_in_HSE06_MHz": -310, "VASP's_error_percent": {"HSE06": 22, "r²SCAN": 31, "PBEsol": 5}}, "VASP's_error_in_b_in_HSE06_percent": -2}}, "¹⁹F": {"I": "1/2", "γ/2π_MHz/T": 40.078, "natural_abundance_percent": 100.0, "tests_on_radicals": {"with s-like spin": {"all_electron_a_in_HSE06_MHz": 999, "VASP's_error_percent": {"HSE06": -1, "r²SCAN": 7, "PBEsol": 0}}, "with pure p spin": {"all_electron_a_in_HSE06_MHz": 153, "VASP's_error_percent": {"HSE06": 32, "r²SCAN": 205, "PBEsol": 59}}, "VASP's_error_in_b_in_HSE06_percent": 1}}, "¹⁷O": {"I": "5/2", "γ/2π_MHz/T": -5.774, "Q_barn": -0.0256, "natural_abundance_percent": 0.038, "tests_on_radicals": {"with s-like spin": {"all_electron_a_in_HSE06_MHz": -275, "VASP's_error_percent": {"HSE06": 3, "r²SCAN": 15, "PBEsol": 6}}, "with pure p spin": {"all_electron_a_in_HSE06_MHz": -58.8, "VASP's_error_percent": {"HSE06": 5, "r²SCAN": 69, "PBEsol": 19}}, "VASP's_error_in_b_in_HSE06_percent": 2}}, "²⁷Al": {"I": "5/2", "γ/2π_MHz/T": 11.103, "Q_barn": 0.1466, "natural_abundance_percent": 100.0, "tests_on_radicals": {"with s-like spin": {"all_electron_a_in_HSE06_MHz": 640, "VASP's_error_percent": {"HSE06": -1, "r²SCAN": -5, "PBEsol": 0}}, "with pure p spin": {"all_electron_a_in_HSE06_MHz": -118, "VASP's_error_percent": {"HSE06": 4, "r²SCAN": 11, "PBEsol": -4}}, "VASP's_error_in_b_in_HSE06_percent": 0}}}, "about_the_shells": "No symmetry was imposed on the runs. The approximate point group has those of the crystal's operations that keep the nearby atoms within 0.07 Å (0.2 Å in a flexible network, if its bonds match), and the main spins and their couplings within 15%, in HSE06 or on a mesh if one was run. Spins and tensors are averaged over it, since the supercell and its k-point often have less symmetry than the defect. Where they split like nuclei by more than that, the group found is too low. A shell is the nuclei of one element that lie about as far from the defect's middle and whose principal values match within about 5% of the largest, by symmetry or by chance. Its values are their mean, and its place, neighbours and axis are those of one of them. Only the defect's own atoms, those with the most spin and the most strongly coupled are given, and none that lies nearly as close to the defect's image in the next cell. The values are for one frozen structure, whose spin can be gathered on fewer atoms than ESR finds. A real centre that hops or tunnels between like distortions shows their average, and one on another of the host's sites may differ.", "approximate_point_group": "Cs", "shells": [{"nucleus": "⁶⁹Ga", "count": 1, "role": "the defect's own and the one with the most spin in HSE06", "place_Å": "0.20 0.00 1.09", "neighbours": "3 O at 1.87 to 1.89 Å", "spin_on_each_atom": {"HSE06": 0.454, "DD-PBE0": 0.463, "r²SCAN": 0.453, "PBEsol": 0.397}, "spin_in_its_sphere_in_HSE06": {"s": 0.259, "p": 0.108}, "isotropic_a_MHz": {"HSE06": 5336, "DD-PBE0": 5446, "r²SCAN": 5385, "PBEsol": 4747}, "axial_b_MHz": {"HSE06": 68.0, "DD-PBE0": 71.2, "r²SCAN": 67.4, "PBEsol": 55.7}, "principal_values_in_HSE06_MHz": [5472, 5269, 5267], "axis_of_b_in_HSE06": "0.58 0.00 0.81", "quadrupole_coupling_eQVzz/h_MHz": {"HSE06": 15.3, "DD-PBE0": 14.7, "r²SCAN": 15.0, "PBEsol": 19.5}, "η_in_HSE06": 0.02}, {"nucleus": "¹⁹F", "count": 1, "role": "the defect's own", "place_Å": "-0.20 0.00 -1.09", "from_the_nearest_atom_with_the_most_spin_Å": 2.21, "neighbours": "2 Al at 1.85 Å", "spin_on_each_atom": {"HSE06": 0.12, "DD-PBE0": 0.123, "r²SCAN": 0.117, "PBEsol": 0.112}, "spin_in_its_sphere_in_HSE06": {"s": 0.014, "p": 0.043}, "isotropic_a_MHz": {"HSE06": 1483, "DD-PBE0": 1520, "r²SCAN": 1451, "PBEsol": 1361}, "core's_part_of_a_in_HSE06_MHz": -48.1, "axial_b_MHz": {"HSE06": 110, "DD-PBE0": 113, "r²SCAN": 113, "PBEsol": 102}, "principal_values_in_HSE06_MHz": [1703, 1373, 1372], "axis_of_b_in_HSE06": "0.08 0.00 1.00"}, {"nucleus": "¹⁷O", "count": 1, "place_Å": "-1.15 0.00 2.42", "from_the_nearest_atom_with_the_most_spin_Å": 1.89, "neighbours": "1 Ga at 1.89 Å and 3 Al at 1.89 to 1.92 Å", "spin_on_each_atom": {"HSE06": 0.093, "DD-PBE0": 0.093, "r²SCAN": 0.095, "PBEsol": 0.092}, "spin_in_its_sphere_in_HSE06": {"s": 0.014, "p": 0.066}, "isotropic_a_MHz": {"HSE06": -130, "DD-PBE0": -132, "r²SCAN": -132, "PBEsol": -121}, "core's_part_of_a_in_HSE06_MHz": 9.65, "axial_b_MHz": {"HSE06": -14.3, "DD-PBE0": -14.4, "r²SCAN": -14.7, "PBEsol": -13.5}, "principal_values_in_HSE06_MHz": [-159, -116, -116], "axis_of_b_in_HSE06": "-0.50 0.00 0.87", "quadrupole_coupling_eQVzz/h_MHz": {"HSE06": -0.92, "DD-PBE0": -0.86, "r²SCAN": -0.94, "PBEsol": -1.23}, "η_in_HSE06": 0.32}, {"nucleus": "¹⁷O", "count": 2, "place_Å": "1.26 -1.52 1.31", "from_the_nearest_atom_with_the_most_spin_Å": 1.87, "neighbours": "2 Al at 1.74 to 1.82 Å and 1 Ga at 1.87 Å", "spin_on_each_atom": {"HSE06": 0.073, "DD-PBE0": 0.073, "r²SCAN": 0.074, "PBEsol": 0.074}, "spin_in_its_sphere_in_HSE06": {"s": 0.011, "p": 0.051}, "isotropic_a_MHz": {"HSE06": -105, "DD-PBE0": -106, "r²SCAN": -106, "PBEsol": -103}, "core's_part_of_a_in_HSE06_MHz": 7.19, "axial_b_MHz": {"HSE06": -11.3, "DD-PBE0": -11.4, "r²SCAN": -11.4, "PBEsol": -10.7}, "principal_values_in_HSE06_MHz": [-128, -94.4, -93.9], "axis_of_b_in_HSE06": "0.66 -0.63 0.41", "quadrupole_coupling_eQVzz/h_MHz": {"HSE06": 4.46, "DD-PBE0": 4.45, "r²SCAN": 4.33, "PBEsol": 4.35}, "η_in_HSE06": 0.43}, {"nucleus": "¹⁷O", "count": 2, "place_Å": "-2.58 -1.45 0.45", "from_the_nearest_atom_with_the_most_spin_Å": 3.19, "neighbours": "3 Al at 1.76 to 1.88 Å", "spin_on_each_atom": {"HSE06": 0.026, "DD-PBE0": 0.027, "r²SCAN": 0.026, "PBEsol": 0.026}, "spin_in_its_sphere_in_HSE06": {"s": 0.002, "p": 0.009}, "isotropic_a_MHz": {"HSE06": -21.3, "DD-PBE0": -21.1, "r²SCAN": -22.3, "PBEsol": -23.2}, "core's_part_of_a_in_HSE06_MHz": 1.2, "axial_b_MHz": {"HSE06": -2.14, "DD-PBE0": -2.21, "r²SCAN": -2.4, "PBEsol": -1.96}, "principal_values_in_HSE06_MHz": [-25.6, -19.3, -19.1], "axis_of_b_in_HSE06": "0.92 0.38 -0.06", "quadrupole_coupling_eQVzz/h_MHz": {"HSE06": 3.15, "DD-PBE0": 3.16, "r²SCAN": 2.99, "PBEsol": 2.89}, "η_in_HSE06": 0.28}, {"nucleus": "²⁷Al", "count": 2, "place_Å": "3.06 -1.46 1.58", "from_the_nearest_atom_with_the_most_spin_Å": 3.25, "neighbours": "6 O at 1.82 to 2.02 Å", "spin_on_each_atom": {"HSE06": 0.005, "DD-PBE0": 0.005, "r²SCAN": 0.005, "PBEsol": 0.006}, "spin_in_its_sphere_in_HSE06": {"s": 0.002, "p": 0.002, "d": 0.001}, "isotropic_a_MHz": {"HSE06": 21.6, "DD-PBE0": 19.8, "r²SCAN": 22.2, "PBEsol": 27.9}, "axial_b_MHz": {"HSE06": 1.09, "DD-PBE0": 1.09, "r²SCAN": 1.08, "PBEsol": 1.03}, "principal_values_in_HSE06_MHz": [23.8, 20.7, 20.3], "axis_of_b_in_HSE06": "0.99 0.16 0.00", "quadrupole_coupling_eQVzz/h_MHz": {"HSE06": -4.98, "DD-PBE0": -5.04, "r²SCAN": -4.79, "PBEsol": -4.75}, "η_in_HSE06": 0.84}, {"nucleus": "¹⁷O", "count": 2, "place_Å": "-0.15 -2.89 -0.79", "from_the_nearest_atom_with_the_most_spin_Å": 3.46, "neighbours": "3 Al at 1.77 to 1.88 Å", "spin_on_each_atom": {"HSE06": 0.009, "DD-PBE0": 0.009, "r²SCAN": 0.008, "PBEsol": 0.009}, "spin_in_its_sphere_in_HSE06": {"s": 0.001, "p": 0.003}, "isotropic_a_MHz": {"HSE06": -10.5, "DD-PBE0": -9.86, "r²SCAN": -10.5, "PBEsol": -13.4}, "core's_part_of_a_in_HSE06_MHz": 0.34, "axial_b_MHz": {"HSE06": -0.89, "DD-PBE0": -0.91, "r²SCAN": -0.99, "PBEsol": -0.8}, "principal_values_in_HSE06_MHz": [-12.3, -9.62, -9.58], "axis_of_b_in_HSE06": "-0.12 0.87 0.47", "quadrupole_coupling_eQVzz/h_MHz": {"HSE06": 3.34, "DD-PBE0": 3.35, "r²SCAN": 3.19, "PBEsol": 3.12}, "η_in_HSE06": 0.22}, {"nucleus": "¹⁷O", "count": 1, "place_Å": "-1.58 0.00 4.80", "from_the_nearest_atom_with_the_most_spin_Å": 4.11, "neighbours": "3 Al at 1.73 to 1.88 Å", "spin_on_each_atom": {"HSE06": 0.005, "DD-PBE0": 0.004, "r²SCAN": 0.005, "PBEsol": 0.006}, "spin_in_its_sphere_in_HSE06": {"s": 0.001, "p": 0.003}, "isotropic_a_MHz": {"HSE06": -9.89, "DD-PBE0": -9.06, "r²SCAN": -11.0, "PBEsol": -13.9}, "core's_part_of_a_in_HSE06_MHz": 0.28, "axial_b_MHz": {"HSE06": -0.67, "DD-PBE0": -0.66, "r²SCAN": -0.71, "PBEsol": -0.7}, "principal_values_in_HSE06_MHz": [-11.2, -9.22, -9.21], "axis_of_b_in_HSE06": "-0.18 0.00 0.98", "quadrupole_coupling_eQVzz/h_MHz": {"HSE06": 2.66, "DD-PBE0": 2.66, "r²SCAN": 2.51, "PBEsol": 2.48}, "η_in_HSE06": 0.21}], "agreement_between_methods": {"about": "Each is against HSE06. The overlap is 1 − Σ|s − s′|/Σ(|s| + |s′|) over all atoms, and is 1 where their spins are the same. The counts and the mean are over the shells above that have a principal value of 5 MHz or more in HSE06, and the mean is of the changes' sizes, in the principal value whose axis lies nearest to that of HSE06's largest.", "DD-PBE0": {"overlap_of_the_atoms'_spins": 0.99, "shells_with_the_same_sign_of_a": "8 of 8", "same_strongest_shell": true, "mean_change_in_the_largest_principal_value_percent": 3}, "r²SCAN": {"overlap_of_the_atoms'_spins": 0.99, "shells_with_the_same_sign_of_a": "8 of 8", "same_strongest_shell": true, "mean_change_in_the_largest_principal_value_percent": 3}, "PBEsol": {"overlap_of_the_atoms'_spins": 0.93, "shells_with_the_same_sign_of_a": "8 of 8", "same_strongest_shell": true, "mean_change_in_the_largest_principal_value_percent": 15}}, "host_crystal": {"space_group": "C2/m", "primitive_cell_Å": ["0.0000 2.9100 0.0000", "-1.3533 0.0000 5.4554", "5.9045 -1.4550 -0.0128"], "supercell_matrix": [[4, -1, 0], [1, -1, -2], [3, 2, 1]], "nearest_image_Å": 12.9}, "run_times": ["a rough start in PBEsol or PBEsol+U, an HSE06 relaxation, and the couplings in HSE06 and then in the three other methods, in VASP (190 atoms): 4,017 s on 16 vCPUs (AMD EPYC)."]}